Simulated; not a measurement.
{"formula": "CaPtF6", "space_group": "C2/m", "property": "electric field gradients and quadrupole couplings", "method": {"name": "r²SCAN", "program": "dft", "known_error": "In our tests on 74 crystals, 83 quadrupole couplings of various elements lay typically 10% from the measured ones, and within 25% four times in five, though small ones can be far off."}, "notes": ["The gradients are for atoms at rest. Vzz is the tensor's principal value of largest size. A coupling is the size of eQVzz/h, for the isotope's tabulated quadrupole moment Q (Stone, IAEA, INDC(NDS)-0833, 2021). A site's number counts its element's sites in the structure's order.", "Spin–orbit coupling is left out, which can move the gradients at and beside Pt. In our tests it moved some heavy elements' by next to nothing, and Bi's in Bi₂Se₃ by over half.", "The remaining notes are on the crystal's structure and ground state.", "In our tests on compounds of Rh, Ir, Pd, Pt or Au with oxygen or a halogen, the gap in r²SCAN was typically 30 to 50% narrower than HSE06's, which may itself be too wide.", "With spin–orbit coupling a gap in r²SCAN is usually too narrow, so it needn't be nearer the real one than the gap without."], "caution": "Some of these results are doubtful; see the notes after them.", "values": {"sites": {"Ca": {"Vzz_1e21_V_per_m2": 0.51, "asymmetry": 0.3, "Vzz_axis": "at 59° to its shortest bond (to F)", "isotope": "43Ca", "quadrupole_coupling_size_MHz": 0.503, "highest_NQR_line_MHz": 0.107}, "Pt": {"Vzz_1e21_V_per_m2": null}, "F1": {"Vzz_1e21_V_per_m2": 21.5, "asymmetry": 0.07}, "F2": {"Vzz_1e21_V_per_m2": 21.8, "asymmetry": 0.02}}}, "structure": {"cell": {"a": 9.619, "b": 5.907, "c": 5.579, "beta": 124.6}, "sites": [["Ca", "2a", 0, 0, 0], ["Pt", "2d", 0, 0.5, 0.5], ["F", "4i", 0.2705, 0, 0.3973], ["F", "8j", 0.0618, 0.2679, 0.7894]], "relaxed_in": "r²SCAN", "starting_structure": "a calculated one from the Alexandria database"}, "ground_state": {"method": "r²SCAN", "program": "dft", "energy_above_hull_meV_per_atom": 10, "magnetic_order": "none"}, "notes_on_the_results": {"notes": ["In 10²¹ V/m², Vzz comes out as +0.23 (asymmetry 0.80) at Pt. That isn't given as a value, since it's what is left of large parts that cancel, on which our codes have disagreed.", "Where the asymmetry is near 1, Vzz's sign and axis say little.", "The remaining notes are on the crystal's structure and ground state.", "The crystal's relaxation moved far from the starting structure.", "The crystal lies 10 meV per atom above another structure of this formula, a measured one (COD 1536602) in space group R-3."]}, "run_times": {"this_property": ["r²SCAN single point with electric field gradients (8 atoms, 300 k-points): 10 s on 4 vCPUs (AMD EPYC)."]}}